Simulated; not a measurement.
{"formula": "C16H10AgClN2O4", "space_group": "Pc", "property": "refractive index and optical absorption", "method": {"name": "r²SCAN+rVV10 by independent particles, moved to HSE06's gap, without excitons, local fields, phonons or spin–orbit coupling", "program": "dft", "known_error": "In our tests on 54 crystals with direct gaps over 1.2 eV, it missed the refractive index measured below the gap by 3% on average, while Abbe numbers were about a quarter too high, and absorption near the edge was often only half the measured."}, "notes": ["Local fields would lower the index and the absorption most for light polarised perpendicular to its chains.", "The onsets share the error of HSE06's gap. In our tests on 80 compounds of Cu or Ag, HSE06 missed the measured gap by 0.35 eV on average, and was usually too narrow.", "The remaining notes are on the crystal's structure and ground state.", "r²SCAN+rVV10 puts Cu's and Ag's filled d levels too high, so such a compound's gap is typically 0.6 to 1.1 eV too narrow, and can close."], "caution": "The crystal's structure or ground state is in some doubt; see the notes after the results.", "structure": {"cell": {"a": 10.566, "b": 5.348, "c": 13.404, "beta": 114.4}, "sites": [["Ag", "2a", -0.0028, 0.2005, -0.004], ["C", "2a", 0.083, 0.1431, 0.2394], ["C", "2a", 0.0957, 0.0141, 0.3331], ["C", "2a", 0.4632, 0.0365, 0.885], ["C", "2a", 0.4906, 0.1494, 0.4627], ["C", "2a", 0.5528, 0.4587, 0.1302], ["C", "2a", 0.5645, 0.2139, 0.8942], ["C", "2a", 0.5822, 0.2785, 0.2103], ["C", "2a", 0.6215, 0.1685, 0.5514], ["C", "2a", 0.6503, 0.3564, 0.6367], ["C", "2a", 0.6942, 0.1968, 0.9796], ["C", "2a", 0.7122, 0.2739, 0.2991], ["C", "2a", 0.7261, -0.0033, 0.557], ["C", "2a", 0.7795, 0.3557, 0.7293], ["C", "2a", 0.8098, 0.454, 0.3081], ["C", "2a", 0.8611, 0.0099, 0.648], ["C", "2a", 0.8813, 0.1663, 0.7383], ["O", "2a", 0.0567, 0.3464, 0.5822], ["O", "2a", 0.2142, 0.4564, 0.5055], ["O", "2a", 0.238, 0.0663, 0.5968], ["O", "2a", 0.2907, 0.4434, 0.6989], ["N", "2a", 0.9665, 0.1327, 0.1484], ["N", "2a", 0.9961, 0.139, 0.8325], ["H", "2a", 0.1669, 0.258, 0.2382], ["H", "2a", 0.1866, 0.034, 0.4095], ["H", "2a", 0.3624, 0.0485, 0.8167], ["H", "2a", 0.4091, 0.2802, 0.4554], ["H", "2a", 0.4526, 0.4534, 0.0614], ["H", "2a", 0.5044, 0.139, 0.2028], ["H", "2a", 0.5403, 0.3646, 0.8353], ["H", "2a", 0.737, 0.1279, 0.3603], ["H", "2a", 0.771, 0.3405, 0.9894], ["H", "2a", 0.9123, 0.443, 0.3749], ["Cl", "2a", 0.2015, 0.3289, 0.5966]], "relaxed_in": "r²SCAN+rVV10", "starting_structure": "a measured one from the Crystallography Open Database"}, "values": {"refractive_index_at_long_wavelengths": 1.94, "electronic_permittivity": 3.78, "refractive_index_at_589_nm": 2.05, "refractive_index_at_589_nm_by_polarisation": {"at 24° from c": 1.9, "along b": 1.99, "at 49° from a": 2.26}, "birefringence_at_long_wavelengths": 0.289, "birefringence_at_589_nm": 0.367, "abbe_number": 9.4, "onset_of_direct_absorption_at_1_per_μm_eV": 3.07, "onset_above_band_gap_eV": 0.2, "onset_of_direct_absorption_at_10_per_μm_eV": 3.2, "direct_absorption_at_589_nm_per_μm": 0, "efficiency_of_an_ideal_solar_cell_0.5_μm_thick_by_direct_absorption_percent": 4.1}, "ground_state": {"method": "r²SCAN+rVV10", "program": "dft", "energy_above_hull_meV_per_atom": 489, "magnetic_order": "none"}, "notes_on_the_results": {"notes": ["Every transition is moved up by 0.79 eV, which makes the least direct gap 2.89 eV, as in HSE06. The band gap in HSE06 is 2.87 eV, and without phonons nothing is absorbed between the two.", "The transition across r²SCAN+rVV10's least direct gap, at Γ, is forbidden or nearly so: its Kane energy 2|p|²/m is under 0.01 eV. The first transition at that point whose mean Kane energy is 1 eV or more lies 1.69 eV higher.", "Some polarisation reaches 1 per μm at 3.00 eV, and at 3.14 eV all of them do, a spread of 0.15 eV. The first polarisation lies along b and the last at 9° from c, 90° apart. In between, the strongest absorption falls back to 1.1 per μm, at 3.06 eV.", "Up to 10 eV, the mean ε₂, smoothed by 0.1 eV, has 5 peaks, of which the lowest in energy and the most prominent are 3.3 at 3.5 eV, 6.3 at 4.6 eV, 1.8 at 6.6 eV and 1.9 at 9.5 eV.", "Sunlight (AM1.5G) offers 2.6 mA/cm² above the band gap of 2.87 eV, of which a film 500 nm thick on a mirror, with no reflection at its front, absorbs 1.7. With only the radiative loss of a perfect absorber with that gap, a film's efficiency would be 4.1%.", "The remaining notes are on the crystal's structure and ground state.", "The crystal's relaxation moved far from the starting structure.", "Its volume ends 6% smaller than in the measured structure from which it began. The calculation leaves out thermal and zero-point expansion."]}, "run_times": {"this_property": ["HSE06 single point with band energies (68 atoms, 18 k-points, bands at 7 k-points): 58 s on 32 vCPUs (AMD EPYC).", "r²SCAN+rVV10 single point with independent-particle optics (68 atoms, 32 k-points, 16-point k-mesh for the optics, 300 bands, k·p interpolation between the k-points): 85 s on 16 vCPUs (AMD EPYC).", "r²SCAN+rVV10 single point with independent-particle optics (68 atoms, 32 k-points, 1 k-point for the optics, 88 empty bands): 53 s on 16 vCPUs (AMD EPYC).", "Together these used 68 vCPU-minutes."]}}